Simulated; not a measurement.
{"formula": "Na2CuFeO4", "space_group": "P2/m", "property": "relaxed structure and formation energy", "method": {"name": "r²SCAN+U (U = 3 eV on Cu and 2.5 eV on Fe)", "program": "dft", "known_error": "On oxides, oxysalts and halides of mono- and divalent Cu in our tests, each left out of the fit of its elements' energies, it missed measured formation enthalpies by 0.02 eV per atom on average. Its competing phases and elements may have used any of our builds. Put on one zero, their energies agreed within 0.13 meV per atom in nine of ten, but about one magnetic run in fifty ended in another state."}, "notes": ["A learned potential took the relaxation's first steps, and DFT finished it. No distortion of lower symmetry was looked for, except any that an order of spins or orbitals brings, so the crystal may be unstable against one.", "The hull is built from a list of measured and predicted phases of these elements, in the same method. Most of those were relaxed by a learned potential and then loosely by DFT, which in a few left the potential's cell as it was.", "The energies of the metals with a U, and of O₂, F₂ and Cl₂, each have a shift that is fitted to measured formation enthalpies.", "A label such as Na1 counts that element's sites, in the structure's order.", "The formation energy is relative to bcc Na, Cu's fitted energy, Fe's fitted energy and O₂'s fitted energy.", "Our list of phases has no other structure of this formula, so none was compared.", "Its gap is called direct or indirect in the zone of the magnetic cell, which is twice as large as the crystal's primitive cell and folds its bands.", "In our tests on ten oxides and oxychlorides of divalent Cu, the gap in r²SCAN with a U missed measured ones by 0.4 eV on average, and was from 1.0 too narrow to 0.4 too wide.", "r²SCAN+U can choose the wrong magnetic order, or give one to a crystal that really has none.", "Where Cu is beyond divalent, the gap and the moments can be false: r²SCAN with a U gave both to LaCuO₃, whose films are paramagnetic metals (Wang et al., arXiv:2504.07369, 2025)."], "structure": {"cell": {"a": 5.186, "b": 3.004, "c": 5.589, "beta": 108.19}, "sites": [["Na", "1a", 0, 0, 0], ["Na", "1e", 0.5, 0.5, 0], ["Cu", "1f", 0, 0.5, 0.5], ["Fe", "1g", 0.5, 0, 0.5], ["O", "2m", 0.2319, 0, 0.7016], ["O", "2n", 0.2646, 0.5, 0.2952]], "relaxed_in": "r²SCAN+U (U = 3 eV on Cu and 2.5 eV on Fe)", "before_relaxation": {"source": "a calculated one, made by putting other elements into a structure from the Materials Project or the Crystallography Open Database and relaxing it with the learned potential PET-OMat", "space_group": "P2/m", "cell": {"a": 5.261, "b": 3.042, "c": 5.656, "beta": 108.19}, "sites": [["Na", "1a", 0, 0, 0], ["Na", "1e", 0.5, 0.5, 0], ["Cu", "1f", 0, 0.5, 0.5], ["Fe", "1g", 0.5, 0, 0.5], ["O", "2m", 0.2337, 0, 0.6986], ["O", "2n", 0.268, 0.5, 0.2978]]}}, "values": {"formation_energy_eV_per_atom": -1.443, "energy_above_hull_meV_per_atom": 27, "band_gap_eV": 0.58, "gap_is_direct": false, "least_direct_gap_eV": 0.67, "density_g_per_cm3": 4.6, "volume_Å3_per_atom": 10.34, "magnetic_order": "antiferromagnetic", "kind_of_order_is_decided_in_this_method": true, "net_moment_μB_per_formula_unit": 0.0, "dimensions_of_bonding": 3, "is_polar": false, "nearest_neighbours_Å": {"Cu–O": 2.03, "Fe–O": 2.04, "Na–O": 2.33}, "neighbours": {"Na1": "6 O (4 at 2.33 and 2 at 2.34 Å) [NaO₆ octahedron, angles 79 to 101°]", "Na2": "6 O (2 at 2.34 and 4 at 2.35 Å) [NaO₆ octahedron, angles 79 to 101°]", "Cu": "6 O (4 at 2.03 and 2 at 2.04 Å) [CuO₆ octahedron, angles 85 to 95°]", "Fe": "6 O (2 at 2.04 and 4 at 2.05 Å) [FeO₆ octahedron, angles 85 to 95°]", "O1": "2 Cu at 2.03 Å, 1 Fe at 2.04 Å and 3 Na (1 at 2.34 and 2 at 2.35 Å)", "O2": "1 Cu at 2.04 Å, 2 Fe at 2.05 Å and 3 Na (2 at 2.33 and 1 at 2.34 Å)"}, "shortest_distances_of_other_pairs_Å": {"Na–Na": 3.0, "Cu–Fe": 3.0, "Cu–Cu": 3.0, "Fe–Fe": 3.0, "Na–Cu": 3.16, "Na–Fe": 3.16}, "lowest_mixture_of_other_formulas": [{"formula": "NaCuO2", "space_group": "C2/m", "share_of_atoms": 0.5, "formation_energy_eV_per_atom": -1.143, "structure_is_from": "the Materials Project"}, {"formula": "NaFeO2", "space_group": "R-3m", "share_of_atoms": 0.5, "formation_energy_eV_per_atom": -1.797, "structure_is_from": "the Materials Project"}], "energy_above_that_mixture_meV_per_atom": 27}, "notes_on_the_results": {"notes": ["Through its 6 O, Na1 shares edges with 6 Na, 4 Cu and 2 Fe, and corners with 6 Fe. Through its 6 O, Na2 shares edges with 6 Na, 2 Cu and 4 Fe, and corners with 6 Cu. Through its 6 O, Cu shares edges with 6 Na, 2 Cu and 4 Fe, and corners with 6 Na. Through its 6 O, Fe shares edges with 6 Na, 4 Cu and 2 Fe, and corners with 6 Na.", "Occupations of the d shells' natural orbitals, out of 1 for each spin, with U = 3 eV on Cu and 2.5 eV on Fe: Cu, majority 1.00 × 3, 0.99 × 2 and minority 1.00 × 2, 0.99, 0.58, 0.55; Fe, majority 1.00 × 3, 0.99 × 2 and minority 0.29, 0.28, 0.08 × 3."]}, "run_times": {"relaxation_and_ground_state": ["r²SCAN+U single point, 30 runs: from 5 s (8 atoms, 140 k-points, light settings) to 63 s (32 atoms, 40 k-points, spin-polarised, light settings) on 4 vCPUs, summing to 7.9 min.", "r²SCAN+U search for the lowest filling of the orbitals (8 atoms, 45 k-points, spin-polarised, light settings): 34 s on 4 vCPUs (Intel Xeon 6975P-C).", "r²SCAN+U relaxation (8 atoms, 240 k-points, spin-polarised, 6 steps): 20 s on 4 vCPUs (AMD EPYC 9R45).", "r²SCAN+U single point with band energies (16 atoms, 240 k-points, bands at 220 k-points, spin-polarised): 4 s on one H100 GPU.", "r²SCAN+U single point with band energies, 2 runs (16 atoms, 240 k-points, bands at 22 k-points, spin-polarised): 20 to 38 s each on 4 vCPUs (Intel Xeon 6975P-C).", "Together these used 39 vCPU-minutes and 4 s of an H100."]}}